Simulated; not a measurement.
{"series": "Responses to fields and strains: Al0.67Sc0.33N with 4 Ga on cation sites, in a cell of 48 formula units, as a film", "what_changes": "the strain", "about": "These values are gathered from the members' own records, and the series may have further members that aren't given here. A pair of members is compared in the methods that have both. The methods disagree on it if two put it in opposite orders, each by more than any stated margin, and it's otherwise too close to tell if one is within that margin. Signs are counted likewise. A percentage is null where the mean size is within the margin. Agreement between methods doesn't show that they're right.", "quantities": [{"quantity": "the wurtzite phase's static permittivity along c", "methods_and_checks": ["DFT, for one domain at 0 K, from structures that the learned potential PET-MAD proposed. Each functional has its own relaxations. Against measurements, the static permittivity of stress-free cells in r²SCAN+rVV10 had errors of −35 to +15% (9 values) in AlN and its alloys."], "members": [{"member": "-3%", "r²SCAN+rVV10": 11.25, "r²SCAN": 11.28, "PBEsol": 11.95, "LDA": 11.74}, {"member": "-2%", "r²SCAN+rVV10": 11.72, "r²SCAN": 11.74, "PBEsol": 12.46, "LDA": 12.26}, {"member": "-1%", "r²SCAN+rVV10": 12.32, "r²SCAN": 12.32, "PBEsol": 13.13, "LDA": 12.95}, {"member": "0%", "r²SCAN+rVV10": 13.07, "r²SCAN": 13.04, "PBEsol": 14.01, "LDA": 13.85}, {"member": "1%", "r²SCAN+rVV10": 14.0, "r²SCAN": 13.93, "PBEsol": 15.13, "LDA": 15.01}, {"member": "2%", "r²SCAN+rVV10": 15.13, "r²SCAN": 15.01, "PBEsol": 16.56, "LDA": 16.49}, {"member": "3%", "r²SCAN+rVV10": 16.5, "r²SCAN": 16.32, "PBEsol": 18.42, "LDA": 18.41}], "agreement": {"margin": 0.05, "all methods": {"on_each_member's_sign": {"agree": 7, "disagree": 0}, "on_each_pair's_order": {"agree": 21, "disagree": 0}}, "r²SCAN against r²SCAN+rVV10": {"on_each_member's_sign": {"agree": 7, "disagree": 0}, "on_each_pair's_order": {"agree": 21, "disagree": 0}, "mean_difference": -0.05, "mean_absolute_difference_as_percent_of_the_mean_size": 0.5, "mean_absolute_difference_in_changes_between_members_as_percent_of_their_mean_size": 4.0}, "PBEsol against r²SCAN+rVV10": {"on_each_member's_sign": {"agree": 7, "disagree": 0}, "on_each_pair's_order": {"agree": 21, "disagree": 0}, "mean_difference": 1.1, "mean_absolute_difference_as_percent_of_the_mean_size": 8.2, "mean_absolute_difference_in_changes_between_members_as_percent_of_their_mean_size": 22.1}, "LDA against r²SCAN+rVV10": {"on_each_member's_sign": {"agree": 7, "disagree": 0}, "on_each_pair's_order": {"agree": 21, "disagree": 0}, "mean_difference": 0.96, "mean_absolute_difference_as_percent_of_the_mean_size": 7.1, "mean_absolute_difference_in_changes_between_members_as_percent_of_their_mean_size": 25.9}}}, {"quantity": "the wurtzite phase's e33, in C/m²", "methods_and_checks": ["DFT, for one domain at 0 K, from structures that the learned potential PET-MAD proposed. Each functional has its own relaxations. Against measurements, the constants e of stress-free cells in r²SCAN+rVV10 had errors of −13 to +24% (14 values) in AlN and its alloys."], "members": [{"member": "-3%", "r²SCAN+rVV10": 1.42, "r²SCAN": 1.34, "PBEsol": 1.46, "LDA": 1.58}, {"member": "-2%", "r²SCAN+rVV10": 1.74, "r²SCAN": 1.65, "PBEsol": 1.8, "LDA": 1.94}, {"member": "-1%", "r²SCAN+rVV10": 2.09, "r²SCAN": 1.99, "PBEsol": 2.18, "LDA": 2.34}, {"member": "0%", "r²SCAN+rVV10": 2.46, "r²SCAN": 2.35, "PBEsol": 2.59, "LDA": 2.76}, {"member": "1%", "r²SCAN+rVV10": 2.84, "r²SCAN": 2.72, "PBEsol": 3.02, "LDA": 3.21}, {"member": "2%", "r²SCAN+rVV10": 3.22, "r²SCAN": 3.1, "PBEsol": 3.47, "LDA": 3.67}, {"member": "3%", "r²SCAN+rVV10": 3.62, "r²SCAN": 3.48, "PBEsol": 3.97, "LDA": 4.19}], "agreement": {"margin": 0.015, "all methods": {"on_each_member's_sign": {"agree": 7, "disagree": 0}, "on_each_pair's_order": {"agree": 21, "disagree": 0}}, "r²SCAN against r²SCAN+rVV10": {"on_each_member's_sign": {"agree": 7, "disagree": 0}, "on_each_pair's_order": {"agree": 21, "disagree": 0}, "mean_difference": -0.109, "mean_absolute_difference_as_percent_of_the_mean_size": 4.4, "mean_absolute_difference_in_changes_between_members_as_percent_of_their_mean_size": 2.5}, "PBEsol against r²SCAN+rVV10": {"on_each_member's_sign": {"agree": 7, "disagree": 0}, "on_each_pair's_order": {"agree": 21, "disagree": 0}, "mean_difference": 0.157, "mean_absolute_difference_as_percent_of_the_mean_size": 6.3, "mean_absolute_difference_in_changes_between_members_as_percent_of_their_mean_size": 13.6}, "LDA against r²SCAN+rVV10": {"on_each_member's_sign": {"agree": 7, "disagree": 0}, "on_each_pair's_order": {"agree": 21, "disagree": 0}, "mean_difference": 0.329, "mean_absolute_difference_as_percent_of_the_mean_size": 13.2, "mean_absolute_difference_in_changes_between_members_as_percent_of_their_mean_size": 17.9}}}, {"quantity": "the wurtzite phase's d33 with its plane clamped, in pm/V", "methods_and_checks": ["DFT, for one domain at 0 K, from structures that the learned potential PET-MAD proposed. Each functional has its own relaxations. Against measurements, the constants d of stress-free cells in r²SCAN+rVV10 had errors of −22 to +28% (9 values) in AlN and its alloys."], "members": [{"member": "-3%", "r²SCAN+rVV10": 4.8, "r²SCAN": 4.5, "PBEsol": 5.33, "LDA": 5.61}, {"member": "-2%", "r²SCAN+rVV10": 6.53, "r²SCAN": 6.14, "PBEsol": 7.34, "LDA": 7.75}, {"member": "-1%", "r²SCAN+rVV10": 8.78, "r²SCAN": 8.25, "PBEsol": 10.04, "LDA": 10.62}, {"member": "0%", "r²SCAN+rVV10": 11.63, "r²SCAN": 10.93, "PBEsol": 13.66, "LDA": 14.43}, {"member": "1%", "r²SCAN+rVV10": 15.13, "r²SCAN": 14.26, "PBEsol": 18.35, "LDA": 19.23}, {"member": "2%", "r²SCAN+rVV10": 19.33, "r²SCAN": 18.25, "PBEsol": 24.29, "LDA": 25.16}, {"member": "3%", "r²SCAN+rVV10": 24.66, "r²SCAN": 23.25, "PBEsol": 32.67, "LDA": 34.05}], "agreement": {"margin": 0.05, "all methods": {"on_each_member's_sign": {"agree": 7, "disagree": 0}, "on_each_pair's_order": {"agree": 21, "disagree": 0}}, "r²SCAN against r²SCAN+rVV10": {"on_each_member's_sign": {"agree": 7, "disagree": 0}, "on_each_pair's_order": {"agree": 21, "disagree": 0}, "mean_difference": -0.754, "mean_absolute_difference_as_percent_of_the_mean_size": 5.8, "mean_absolute_difference_in_changes_between_members_as_percent_of_their_mean_size": 5.5}, "PBEsol against r²SCAN+rVV10": {"on_each_member's_sign": {"agree": 7, "disagree": 0}, "on_each_pair's_order": {"agree": 21, "disagree": 0}, "mean_difference": 2.97, "mean_absolute_difference_as_percent_of_the_mean_size": 22.9, "mean_absolute_difference_in_changes_between_members_as_percent_of_their_mean_size": 35.7}, "LDA against r²SCAN+rVV10": {"on_each_member's_sign": {"agree": 7, "disagree": 0}, "on_each_pair's_order": {"agree": 21, "disagree": 0}, "mean_difference": 3.71, "mean_absolute_difference_as_percent_of_the_mean_size": 28.6, "mean_absolute_difference_in_changes_between_members_as_percent_of_their_mean_size": 40.7}}}, {"quantity": "the wurtzite phase's thickness coupling kt², in %", "methods_and_checks": ["DFT, for one domain at 0 K, from structures that the learned potential PET-MAD proposed. Each functional has its own relaxations. Against measurements, the coupling of stress-free cells in r²SCAN+rVV10 had errors of −4 to +94% (7 values) in AlN and its alloys."], "members": [{"member": "-3%", "r²SCAN+rVV10": 6.4, "r²SCAN": 5.7, "PBEsol": 6.9, "LDA": 7.9}, {"member": "-2%", "r²SCAN+rVV10": 9.9, "r²SCAN": 8.9, "PBEsol": 10.7, "LDA": 12.2}, {"member": "-1%", "r²SCAN+rVV10": 14.4, "r²SCAN": 13.1, "PBEsol": 15.8, "LDA": 17.8}, {"member": "0%", "r²SCAN+rVV10": 19.8, "r²SCAN": 18.2, "PBEsol": 22.2, "LDA": 24.6}, {"member": "1%", "r²SCAN+rVV10": 25.7, "r²SCAN": 23.9, "PBEsol": 29.3, "LDA": 31.7}, {"member": "2%", "r²SCAN+rVV10": 31.7, "r²SCAN": 29.8, "PBEsol": 36.5, "LDA": 38.7}, {"member": "3%", "r²SCAN+rVV10": 37.9, "r²SCAN": 35.9, "PBEsol": 44.3, "LDA": 46.6}], "agreement": {"margin": 0.15, "all methods": {"on_each_member's_sign": {"agree": 7, "disagree": 0}, "on_each_pair's_order": {"agree": 21, "disagree": 0}}, "r²SCAN against r²SCAN+rVV10": {"on_each_member's_sign": {"agree": 7, "disagree": 0}, "on_each_pair's_order": {"agree": 21, "disagree": 0}, "mean_difference": -1.47, "mean_absolute_difference_as_percent_of_the_mean_size": 7.1, "mean_absolute_difference_in_changes_between_members_as_percent_of_their_mean_size": 4.1}, "PBEsol against r²SCAN+rVV10": {"on_each_member's_sign": {"agree": 7, "disagree": 0}, "on_each_pair's_order": {"agree": 21, "disagree": 0}, "mean_difference": 2.84, "mean_absolute_difference_as_percent_of_the_mean_size": 13.6, "mean_absolute_difference_in_changes_between_members_as_percent_of_their_mean_size": 18.7}, "LDA against r²SCAN+rVV10": {"on_each_member's_sign": {"agree": 7, "disagree": 0}, "on_each_pair's_order": {"agree": 21, "disagree": 0}, "mean_difference": 4.81, "mean_absolute_difference_as_percent_of_the_mean_size": 23.1, "mean_absolute_difference_in_changes_between_members_as_percent_of_their_mean_size": 22.5}}}, {"quantity": "the wurtzite phase's C33, in GPa", "methods_and_checks": ["DFT, for one domain at 0 K, from structures that the learned potential PET-MAD proposed. Each functional has its own relaxations. Against measurements, the stiffness of stress-free cells in r²SCAN+rVV10 had errors of −16 to +14% (19 values) in AlN and its alloys."], "members": [{"member": "-3%", "r²SCAN+rVV10": 296.0, "r²SCAN": 298.0, "PBEsol": 274.0, "LDA": 282.0}, {"member": "-2%", "r²SCAN+rVV10": 266.0, "r²SCAN": 269.0, "PBEsol": 245.0, "LDA": 250.0}, {"member": "-1%", "r²SCAN+rVV10": 238.0, "r²SCAN": 241.0, "PBEsol": 217.0, "LDA": 220.0}, {"member": "0%", "r²SCAN+rVV10": 211.0, "r²SCAN": 215.0, "PBEsol": 189.0, "LDA": 192.0}, {"member": "1%", "r²SCAN+rVV10": 187.0, "r²SCAN": 191.0, "PBEsol": 165.0, "LDA": 167.0}, {"member": "2%", "r²SCAN+rVV10": 166.0, "r²SCAN": 170.0, "PBEsol": 143.0, "LDA": 146.0}, {"member": "3%", "r²SCAN+rVV10": 147.0, "r²SCAN": 150.0, "PBEsol": 122.0, "LDA": 123.0}], "agreement": {"margin": 1.5, "all methods": {"on_each_member's_sign": {"agree": 7, "disagree": 0}, "on_each_pair's_order": {"agree": 21, "disagree": 0}}, "r²SCAN against r²SCAN+rVV10": {"on_each_member's_sign": {"agree": 7, "disagree": 0}, "on_each_pair's_order": {"agree": 21, "disagree": 0}, "mean_difference": 3.29, "mean_absolute_difference_as_percent_of_the_mean_size": 1.5, "mean_absolute_difference_in_changes_between_members_as_percent_of_their_mean_size": 1.3}, "PBEsol against r²SCAN+rVV10": {"on_each_member's_sign": {"agree": 7, "disagree": 0}, "on_each_pair's_order": {"agree": 21, "disagree": 0}, "mean_difference": -22.3, "mean_absolute_difference_as_percent_of_the_mean_size": 10.3, "mean_absolute_difference_in_changes_between_members_as_percent_of_their_mean_size": 2.3}, "LDA against r²SCAN+rVV10": {"on_each_member's_sign": {"agree": 7, "disagree": 0}, "on_each_pair's_order": {"agree": 21, "disagree": 0}, "mean_difference": -18.7, "mean_absolute_difference_as_percent_of_the_mean_size": 8.7, "mean_absolute_difference_in_changes_between_members_as_percent_of_their_mean_size": 5.7}}}]}